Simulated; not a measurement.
{"formula": "SrCaLa2Ni", "space_group": "P4/mmm", "property": "optical response and colour of a metal", "method": {"name": "r²SCAN", "program": "dft", "known_error": "In our tests on 21 metals, its reflectance near 633 nm missed the measured one by 4 percentage points in the median, but by 19 to 28 in copper, TiN and AuAl₂, and in an earlier test by 38 in VN."}, "notes": ["The spectrum is that of independent particles, without local fields or spin–orbit coupling. The free electrons' damping isn't calculated, but taken as 0.1 eV. The transitions between bands are smeared by 0.1 eV, and their lifetimes, which would smooth peaks and dips, are left out.", "A reflectance is a flat surface's at normal incidence, and the colour is that of its mirror reflection in daylight. They and ε are means over polarisations. The film is free-standing and has that mean ε, and the sunlight is AM1.5G. The sphere is far smaller than the wavelength, and a value for a range is a mean over photon energy. The dip is the lowest clear local minimum from 390 to 750 nm, and its place is only rough.", "r²SCAN misplaces the f levels of La, so the transitions from or to them are unreliable.", "The lowest plasmon is taken as the first energy at which ε₁ rises through zero with an ε₂ under 2, or under 5 if that zero is sharp. The strongest peak of energy loss can lie far higher. Over 8 eV ε₁ often grazes zero, so the plasmon can be many eV wide, and another zero could have counted. Its energy hasn't been tested against measurement."], "values": {"unscreened_plasma_energy_of_free_electrons_eV": 2.83, "least_unscreened_plasma_energy_over_polarisations_eV": 2.75, "polarisation_of_plasmon_and_onset": "none, as they are those of the mean ε", "lowest_plasmon_eV": 9.47, "interband_onset_eV": null, "reflectance_percent": {"450 nm": 51, "550 nm": 58, "633 nm": 62, "650 nm": 61}, "permittivity_at_633_nm": {"ε1": -6.7, "ε2": 17}, "dip_in_reflectance": {"wavelength_nm": 440, "reflectance_percent": 50}, "interband_ε2": {"0.5 eV": 49, "0.75 eV": 44, "1 eV": 30, "1.25 eV": 19, "1.5 eV": 19, "2 eV": 16, "3 eV": 8.4, "5 eV": 2.6}, "plasmonic_quality_−ε1/ε2_at_633_nm": 0.39, "colour_CIELAB": {"L*": 81, "a*": 1, "b*": 6, "C*": 6}, "sunlight_absorbed_by_an_opaque_piece_percent": 41, "daylight_through_a_10_nm_film_percent": 33, "width_of_hyperbolic_range_eV": 0.0, "absorption_of_a_small_sphere_in_water_um2_per_um3": {"400 to 700 nm": 26, "700 to 1350 nm": 6.8}, "mean_interband_ε2_from_800_to_2500_nm": 31}, "structure": {"cell": {"a": 5.542, "c": 5.985}, "sites": [["Sr", "1a", 0, 0, 0], ["Ca", "1c", 0.5, 0.5, 0], ["La", "2e", 0, 0.5, 0.5], ["Ni", "1d", 0.5, 0.5, 0.5]], "relaxed_in": "r²SCAN", "starting_structure": "a calculated one from the Alexandria database"}, "ground_state": {"method": "r²SCAN", "program": "dft", "energy_above_hull_meV_per_atom": 78, "magnetic_order": "none"}, "notes_on_the_results": {"notes": ["The free electrons' plasma energy is 2.83 eV (2.9 across c and 2.7 along c). The mean ε₁ first rises through zero at 1.47 eV, but with an ε₂ of 18 that is too damped to count as a plasmon. The lowest zero that is sharp, or has little loss, is the plasmon at 9.47 eV. By axis, the lowest plasmons are: none under 8 eV (a zero at 0.57 eV is too damped) across c and 4.61 eV along c.", "Up to 8 eV, the mean ε₂ of the transitions between bands has a local peak of 3.2 at 6.9 eV. It is already over 1 at 0.3 eV, the lowest energy that is looked at, so no onset is given. A clear window, in which it stays under 1 just above the plasmon, is looked for only where the plasmon lies under 5 eV.", "At 633 nm, depending on the polarisation, it reflects 60% across c and 65% along c, a contrast of 5 points.", "Between 0.5 and 5 eV, a small sphere of it in water absorbs with its most prominent peak at 4.87 eV, where its cross-section for each volume is 132 μm² per μm³ and ε is −2.5 + 2.6i for the polarisation that absorbs most. The sphere's plasmon needs ε₁ near −3.5 and a small ε₂.", "From 5.25 eV to 6.85 eV, ε₁ is negative for one polarisation and positive for another, and that is the widest of several such stretches. But to count as hyperbolic it has to be larger in size than ε₂ in both, and no such range is 0.05 eV wide. Within that stretch it comes nearest at 6.44 eV, where ε is −0.79 + 1.6i across c and 1.1 + 2.7i along c."]}, "run_times": {"this_property": ["r²SCAN single point with independent-particle optics (5 atoms, 320 k-points, 80-point k-mesh for the optics, 121 bands, k·p interpolation between the k-points): 75 s on 4 vCPUs (Intel Xeon)."]}}